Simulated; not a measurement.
{"formula": "Cs3Cd2MnF9", "space_group": "P-3m1", "property": "relaxed structure and formation energy", "method": {"name": "r²SCAN+U (U = 1.7 eV on Mn)", "program": "dft", "known_error": "On oxides and halides with a U in our tests, it missed measured formation enthalpies by 0.03 eV per atom and volumes by 1% on average. Its competing phases and elements may have used any of our builds. Put on one zero, their energies agreed within 0.13 meV per atom in nine of ten, but about one magnetic run in fifty ended in another state."}, "notes": ["A learned potential took the relaxation's first steps, and DFT finished it. No distortion of lower symmetry was looked for, except any that an order of spins or orbitals brings, so the crystal may be unstable against one.", "The hull is built from a list of measured and predicted phases of these elements, in the same method. Most of those were relaxed by a learned potential and then loosely by DFT, which in a few left the potential's cell as it was.", "The energies of the metals with a U, and of O₂, F₂ and Cl₂, each have a shift that is fitted to measured formation enthalpies.", "In our tests on fluorides of Cr and Co, the method favoured the metal's higher valence by about 0.2 eV per metal atom, which bears on the energy above the hull.", "A label such as Cs1 counts that element's sites, in the structure's order.", "The formation energy is relative to bcc Cs, hcp Cd, Mn's fitted energy and F₂'s fitted energy.", "Our list of phases has no other structure of this formula, so none was compared.", "Its gap is called direct or indirect in the zone of the magnetic cell, which is twice as large as the crystal's primitive cell and folds its bands.", "In our tests on five chlorides and bromides, the gap in r²SCAN with a U was up to 1.5 eV too narrow. We have tested no fluoride, whose gap may be several eV too narrow.", "r²SCAN+U can choose the wrong magnetic order, or give one to a crystal that really has none."], "structure": {"cell": {"a": 6.256, "c": 7.666}, "sites": [["Cs", "1a", 0, 0, 0], ["Cs", "2d", "1/3", "2/3", 0.3322], ["Cd", "2d", "1/3", "2/3", 0.8266], ["Mn", "1b", 0, 0, 0.5], ["F", "3e", 0.5, 0, 0], ["F", "6i", 0.1619, 0.8381, 0.6604]], "relaxed_in": "r²SCAN+U (U = 1.7 eV on Mn)", "before_relaxation": {"source": "a calculated one from the Alexandria database", "space_group": "P-3m1", "cell": {"a": 6.361, "c": 7.795}, "sites": [["Cs", "1a", 0, 0, 0], ["Cs", "2d", "1/3", "2/3", 0.3319], ["Cd", "2d", "1/3", "2/3", 0.8262], ["Mn", "1b", 0, 0, 0.5], ["F", "3e", 0.5, 0, 0], ["F", "6i", 0.1616, 0.8384, 0.66]]}}, "values": {"formation_energy_eV_per_atom": -2.837, "energy_above_hull_meV_per_atom": 0, "band_gap_eV": 2.92, "gap_is_direct": false, "least_direct_gap_eV": 3.01, "density_g_per_cm3": 5.43, "volume_Å3_per_atom": 17.32, "magnetic_order": "antiferromagnetic", "kind_of_order_is_decided_in_this_method": true, "net_moment_μB_per_formula_unit": 0.0, "dimensions_of_bonding": 3, "is_polar": false, "nearest_neighbours_Å": {"Mn–F": 2.14, "Cd–F": 2.24, "Cs–F": 3.12}, "neighbours": {"Cs1": "12 F (6 at 3.13 and 6 at 3.14 Å) [CsF₁₂ cuboctahedron]", "Cs2": "12 F (3 at 3.12 and 9 at 3.13 Å) [CsF₁₂ cuboctahedron]", "Cd": "6 F (3 at 2.24 and 3 at 2.25 Å) [CdF₆ octahedron]", "Mn": "6 F at 2.14 Å [MnF₆ octahedron]", "F1": "2 Cd at 2.24 Å (180° apart) and 4 Cs (2 at 3.12 and 2 at 3.13 Å)", "F2": "1 Mn at 2.14 Å, 1 Cd at 2.25 Å (Mn–F–Cd 179°) and 4 Cs (3 at 3.13 and 1 at 3.14 Å)"}, "shortest_distances_of_other_pairs_Å": {"Cs–Cd": 3.79, "Cs–Mn": 3.83}, "lowest_mixture_of_other_formulas": [{"formula": "Cs2CdMnF6", "space_group": "Fm-3m", "share_of_atoms": 0.667, "formation_energy_eV_per_atom": -2.884, "structure_is_from": "our own calculations"}, {"formula": "CsCdF3", "space_group": "Pm-3m", "share_of_atoms": 0.333, "formation_energy_eV_per_atom": -2.742, "structure_is_from": "the Materials Project"}], "energy_above_that_mixture_meV_per_atom": 0}, "notes_on_the_results": {"notes": ["Through its 6 F, Cd shares corners with 3 Cd (Cd–F–Cd 180°) and 3 Mn. Through its 6 F, Mn shares corners with 6 Cd. That count leaves out Cs.", "The relaxed crystal is itself among the listed phases, one from Alexandria.", "Occupations of the d shells' natural orbitals, out of 1 for each spin, with U = 1.7 eV on Mn: Mn, majority 1.00 × 3, 0.99 × 2 and minority 0.07 × 2, 0.02 × 3."]}, "run_times": {"relaxation_and_ground_state": ["The learned potential PET-OMat, first guess at the structure, which DFT may not use (15 atoms): 7 s on 4 vCPUs (AMD EPYC).", "r²SCAN+U single point, 4 runs (15 atoms, spin-polarised): from 5 s (36 k-points) to 12 s (144 k-points) on 4 vCPUs (AMD EPYC), summing to 28 s.", "r²SCAN+U single point, 4 runs (30 atoms, spin-polarised): from 7 s to 12 s (both of those: 32 k-points, light settings) on 16 vCPUs, summing to 39 s.", "r²SCAN+U relaxation (15 atoms, 36 k-points, spin-polarised, 5 steps): 6 s on 16 vCPUs (AMD EPYC).", "r²SCAN+U single point with band energies, 2 runs (30 atoms, 72 k-points, spin-polarised): 46 s (bands at 20 k-points) and 77 s (bands at 65 k-points) on 16 vCPUs (Intel Xeon).", "Together these used 47 vCPU-minutes."]}}